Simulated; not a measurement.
{"material": "amorphous Zn₀.₈Y₀.₂O₁.₁ on GaN", "family": "amorphous insulators on GaN and silicon carbide", "design": {"channel": "GaN", "host": "Zn", "guest": "Y", "share": 0.2, "nitrogen": 0}, "what": "one periodic stack of amorphous Zn₀.₈Y₀.₂O₁.₁ and GaN(0001), with two interfaces", "formula": "Ga120Y12Zn48H18N120O75", "method": "Quenched from the melt with the learned potential PET-MAD, and partly relaxed in r²SCAN with the channel's inner planes held. The barriers use this stack's line-up, HSE06 edges for the channel, and dielectric-dependent PBE0 edges for the vibrating glass. The channel is two mirrored halves, whose backs are capped with hydrogen and face each other across a gap.", "check_against_measurements": {"summary": "Barriers for holes were compared with 18 photoemission values from three groups, mostly of simple oxides on GaN. A change of insulator within one group's values was 0.63 eV off, against 1.03 eV for predicting no change, but among the metal oxides alone it was hardly better than predicting no change. Barriers for electrons failed the same check (1.6 eV off, no better than no change), and oxynitrides, the interface's own dipole and the other properties are unchecked.", "properties": {"barrier for holes": {"bar": "missed, with an error in a change of 0.63 eV, where 0.5 was allowed and predicting no change gives 1.03", "least_change_taken_as_resolved": "0.65 eV"}}, "failed": {"barrier for electrons": "an error in a change of 1.63 eV, against a bar of 0.50 and 1.60 for predicting no change"}}, "known_limit": "Against 12 measured cases on GaN and SiC, ten of this method's conduction edges were within about 0.8 eV, as often high as low. MgO's was about 3 eV too low, and that of an oxide of Al and Ti 1.5 eV too high. So a change in the barrier for electrons between insulators was no better than predicting none.", "caveats": ["By our own rule, a cell is partly crystallised if its cations' strongest Bragg peak is over half a perfect crystal's. Glassy ones have 0.15 to 0.4 of it, and some lie between.", "The hybrid's gaps of these glasses can miss those of real films by about 2 eV either way. Silica's is 9.9 eV against a measured 8.9 (Afanas'ev and Stesmans, 2000), and MgO's barriers on GaN are 2.3 eV for holes and 0.1 for electrons, against a measured 1.2 and 2.8 (Supardan and colleagues, 2019)."], "against_photoemission": "This very pair wasn't compared. In the check's ZnO on GaN, the barrier for holes is 0.71 eV below one group's measured value. This design may miss by another amount.", "quench_ps": 14.7, "partly_crystallised": false, "strongest_bragg_peak_of_the_cations": 0.279, "barriers_ev": {"electrons": 0.017, "holes": 0.467}, "r2scan_gap_at_one_k_point_ev": 1.844, "largest_force_left_ev_angstrom": 0.568, "structure_from_learned_potential": {"lattice_angstrom": [[9.567, 5.524, 0.0], [-9.567, 5.524, 0.0], [0.0, 0.0, 47.763]], "sites_fractional": [["Ga", 0.9985, 0.5001, 0.5873], ["Ga", 0.1689, 0.8367, 0.5875], ["Ga", 0.9986, 0.0, 0.5854], ["Ga", 0.1703, 0.3307, 0.5891], ["Ga", 0.3291, 0.6651, 0.5889], ["Ga", 0.3399, 0.1679, 0.5869], ["Ga", 0.4962, 0.5002, 0.5889], ["Ga", 0.6637, 0.8309, 0.5878], ["Ga", 0.4999, 0.9991, 0.5861], ["Ga", 0.6664, 0.3369, 0.5885], ["Ga", 0.8328, 0.6657, 0.5857], ["Ga", 0.8352, 0.1734, 0.5879], ["N", 0.1651, 0.6671, 0.5745], ["N", 0.3338, 0.9997, 0.5731], ["N", 0.1692, 0.1662, 0.5743], ["N", 0.3308, 0.4997, 0.575], ["N", 0.4968, 0.829, 0.5741], ["N", 0.5025, 0.3381, 0.574], ["N", 0.6642, 0.6657, 0.5742], ["N", 0.8306, 0.002, 0.5745], ["N", 0.6679, 0.1708, 0.5745], ["N", 0.8328, 0.4983, 0.5736], ["N", 0.0002, 0.8338, 0.5734], ["N", 0.0052, 0.3353, 0.5747], ["Ga", 0.1668, 0.6668, 0.5335], ["Ga", 0.3331, 0.9998, 0.5328], ["Ga", 0.1676, 0.1673, 0.5332], ["Ga", 0.333, 0.5, 0.5338], ["Ga", 0.4993, 0.8321, 0.5333], ["Ga", 0.5009, 0.3345, 0.5333], ["Ga", 0.6657, 0.6663, 0.5333], ["Ga", 0.8323, 0.0002, 0.5333], ["Ga", 0.6671, 0.1678, 0.5334], ["Ga", 0.8331, 0.4991, 0.5329], ["Ga", 0.0005, 0.8333, 0.5328], ["Ga", 0.0012, 0.3336, 0.5335], ["N", 0.0, 0.5, 0.5197], ["N", 0.1667, 0.8333, 0.5197], ["N", 0.0, 0.0, 0.5197], ["N", 0.1667, 0.3333, 0.5197], ["N", 0.3333, 0.6667, 0.5197], ["N", 0.3333, 0.1667, 0.5197], ["N", 0.5, 0.5, 0.5197], ["N", 0.6667, 0.8333, 0.5197], ["N", 0.5, 0.0, 0.5197], ["N", 0.6667, 0.3333, 0.5197], ["N", 0.8333, 0.6667, 0.5197], ["N", 0.8333, 0.1667, 0.5197], ["Ga", 0.0, 0.5, 0.4787], ["Ga", 0.1667, 0.8333, 0.4787], ["Ga", 0.0, 0.0, 0.4787], ["Ga", 0.1667, 0.3333, 0.4787], ["Ga", 0.3333, 0.6667, 0.4787], ["Ga", 0.3333, 0.1667, 0.4787], ["Ga", 0.5, 0.5, 0.4787], ["Ga", 0.6667, 0.8333, 0.4787], ["Ga", 0.5, 0.0, 0.4787], ["Ga", 0.6667, 0.3333, 0.4787], ["Ga", 0.8333, 0.6667, 0.4787], ["Ga", 0.8333, 0.1667, 0.4787], ["N", 0.1667, 0.6667, 0.4653], ["N", 0.3333, 1.0, 0.4653], ["N", 0.1667, 0.1667, 0.4653], ["N", 0.3333, 0.5, 0.4653], ["N", 0.5, 0.8333, 0.4653], ["N", 0.5, 0.3333, 0.4653], ["N", 0.6667, 0.6667, 0.4653], ["N", 0.8333, 1.0, 0.4653], ["N", 0.6667, 0.1667, 0.4653], ["N", 0.8333, 0.5, 0.4653], ["N", 0.0, 0.8333, 0.4653], ["N", 1.0, 0.3333, 0.4653], ["Ga", 0.1667, 0.6667, 0.4243], ["Ga", 0.3333, 1.0, 0.4243], ["Ga", 0.1667, 0.1667, 0.4243], ["Ga", 0.3333, 0.5, 0.4243], ["Ga", 0.5, 0.8333, 0.4243], ["Ga", 0.5, 0.3333, 0.4243], ["Ga", 0.6667, 0.6667, 0.4243], ["Ga", 0.8333, 1.0, 0.4243], ["Ga", 0.6667, 0.1667, 0.4243], ["Ga", 0.8333, 0.5, 0.4243], ["Ga", 0.0, 0.8333, 0.4243], ["Ga", 1.0, 0.3333, 0.4243], ["N", 0.0, 0.5, 0.4109], ["N", 0.1667, 0.8333, 0.4109], ["N", 0.0, 0.0, 0.4109], ["N", 0.1667, 0.3333, 0.4109], ["N", 0.3333, 0.6667, 0.4109], ["N", 0.3333, 0.1667, 0.4109], ["N", 0.5, 0.5, 0.4109], ["N", 0.6667, 0.8333, 0.4109], ["N", 0.5, 0.0, 0.4109], ["N", 0.6667, 0.3333, 0.4109], ["N", 0.8333, 0.6667, 0.4109], ["N", 0.8333, 0.1667, 0.4109], ["Ga", 0.0, 0.5, 0.3699], ["Ga", 0.1667, 0.8333, 0.3699], ["Ga", 0.0, 0.0, 0.3699], ["Ga", 0.1667, 0.3333, 0.3699], ["Ga", 0.3333, 0.6667, 0.3699], ["Ga", 0.3333, 0.1667, 0.3699], ["Ga", 0.5, 0.5, 0.3699], ["Ga", 0.6667, 0.8333, 0.3699], ["Ga", 0.5, 0.0, 0.3699], ["Ga", 0.6667, 0.3333, 0.3699], ["Ga", 0.8333, 0.6667, 0.3699], ["Ga", 0.8333, 0.1667, 0.3699], ["N", 0.1667, 0.6667, 0.3565], ["N", 0.3333, 1.0, 0.3565], ["N", 0.1667, 0.1667, 0.3565], ["N", 0.3333, 0.5, 0.3565], ["N", 0.5, 0.8333, 0.3565], ["N", 0.5, 0.3333, 0.3565], ["N", 0.6667, 0.6667, 0.3565], ["N", 0.8333, 1.0, 0.3565], ["N", 0.6667, 0.1667, 0.3565], ["N", 0.8333, 0.5, 0.3565], ["N", 0.0, 0.8333, 0.3565], ["N", 1.0, 0.3333, 0.3565], ["H", 0.3333, 1.0, 0.3352], ["H", 0.1667, 0.1667, 0.3352], ["H", 0.3333, 0.5, 0.3352], ["H", 0.5, 0.8333, 0.3352], ["H", 0.6667, 0.6667, 0.3352], ["H", 0.6667, 0.1667, 0.3352], ["H", 0.8333, 0.5, 0.3352], ["H", 0.0, 0.8333, 0.3352], ["H", 1.0, 0.3333, 0.3352], ["Ga", 0.0046, 0.501, 0.0015], ["Ga", 0.1643, 0.8347, 0.0016], ["Ga", 0.9979, 0.0004, 0.9993], ["Ga", 0.1707, 0.334, 0.0002], ["Ga", 0.3355, 0.6677, 0.0008], ["Ga", 0.3358, 0.1661, 0.9979], ["Ga", 0.5026, 0.5007, 0.0007], ["Ga", 0.6654, 0.8321, 0.9999], ["Ga", 0.5003, 0.998, 0.9999], ["Ga", 0.6687, 0.3327, 0.9992], ["Ga", 0.8346, 0.6686, 0.0008], ["Ga", 0.8364, 0.1685, 0.0024], ["N", 0.169, 0.6691, 0.0139], ["N", 0.3347, 0.0006, 0.0131], ["N", 0.1688, 0.1651, 0.0123], ["N", 0.3363, 0.5012, 0.0138], ["N", 0.5012, 0.8338, 0.0137], ["N", 0.502, 0.3325, 0.0125], ["N", 0.6678, 0.6675, 0.0136], ["N", 0.8313, 0.9986, 0.0138], ["N", 0.6663, 0.1666, 0.0132], ["N", 0.8344, 0.4996, 0.0129], ["N", 0.9986, 0.8349, 0.014], ["N", 0.0041, 0.3347, 0.0143], ["Ga", 0.1673, 0.6672, 0.0547], ["Ga", 0.3339, 0.0007, 0.0541], ["Ga", 0.1672, 0.1661, 0.0537], ["Ga", 0.3337, 0.5001, 0.0545], ["Ga", 0.5005, 0.8336, 0.0545], ["Ga", 0.5001, 0.3328, 0.0539], ["Ga", 0.6668, 0.667, 0.0545], ["Ga", 0.8332, 0.9992, 0.0545], ["Ga", 0.6662, 0.1667, 0.0543], ["Ga", 0.8331, 0.4997, 0.0542], ["Ga", 0.9997, 0.8338, 0.0546], ["Ga", 0.0011, 0.3336, 0.0549], ["N", 0.0, 0.5, 0.0678], ["N", 0.1667, 0.8333, 0.0678], ["N", 0.0, 0.0, 0.0678], ["N", 0.1667, 0.3333, 0.0678], ["N", 0.3333, 0.6667, 0.0678], ["N", 0.3333, 0.1667, 0.0678], ["N", 0.5, 0.5, 0.0678], ["N", 0.6667, 0.8333, 0.0678], ["N", 0.5, 0.0, 0.0678], ["N", 0.6667, 0.3333, 0.0678], ["N", 0.8333, 0.6667, 0.0678], ["N", 0.8333, 0.1667, 0.0678], ["Ga", 0.0, 0.5, 0.1088], ["Ga", 0.1667, 0.8333, 0.1088], ["Ga", 0.0, 0.0, 0.1088], ["Ga", 0.1667, 0.3333, 0.1088], ["Ga", 0.3333, 0.6667, 0.1088], ["Ga", 0.3333, 0.1667, 0.1088], ["Ga", 0.5, 0.5, 0.1088], ["Ga", 0.6667, 0.8333, 0.1088], ["Ga", 0.5, 0.0, 0.1088], ["Ga", 0.6667, 0.3333, 0.1088], ["Ga", 0.8333, 0.6667, 0.1088], ["Ga", 0.8333, 0.1667, 0.1088], ["N", 0.1667, 0.6667, 0.1222], ["N", 0.3333, 1.0, 0.1222], ["N", 0.1667, 0.1667, 0.1222], ["N", 0.3333, 0.5, 0.1222], ["N", 0.5, 0.8333, 0.1222], ["N", 0.5, 0.3333, 0.1222], ["N", 0.6667, 0.6667, 0.1222], ["N", 0.8333, 1.0, 0.1222], ["N", 0.6667, 0.1667, 0.1222], ["N", 0.8333, 0.5, 0.1222], ["N", 0.0, 0.8333, 0.1222], ["N", 1.0, 0.3333, 0.1222], ["Ga", 0.1667, 0.6667, 0.1631], ["Ga", 0.3333, 1.0, 0.1631], ["Ga", 0.1667, 0.1667, 0.1631], ["Ga", 0.3333, 0.5, 0.1631], ["Ga", 0.5, 0.8333, 0.1631], ["Ga", 0.5, 0.3333, 0.1631], ["Ga", 0.6667, 0.6667, 0.1631], ["Ga", 0.8333, 1.0, 0.1631], ["Ga", 0.6667, 0.1667, 0.1631], ["Ga", 0.8333, 0.5, 0.1631], ["Ga", 0.0, 0.8333, 0.1631], ["Ga", 1.0, 0.3333, 0.1631], ["N", 0.0, 0.5, 0.1765], ["N", 0.1667, 0.8333, 0.1765], ["N", 0.0, 0.0, 0.1765], ["N", 0.1667, 0.3333, 0.1765], ["N", 0.3333, 0.6667, 0.1765], ["N", 0.3333, 0.1667, 0.1765], ["N", 0.5, 0.5, 0.1765], ["N", 0.6667, 0.8333, 0.1765], ["N", 0.5, 0.0, 0.1765], ["N", 0.6667, 0.3333, 0.1765], ["N", 0.8333, 0.6667, 0.1765], ["N", 0.8333, 0.1667, 0.1765], ["Ga", 0.0, 0.5, 0.2175], ["Ga", 0.1667, 0.8333, 0.2175], ["Ga", 0.0, 0.0, 0.2175], ["Ga", 0.1667, 0.3333, 0.2175], ["Ga", 0.3333, 0.6667, 0.2175], ["Ga", 0.3333, 0.1667, 0.2175], ["Ga", 0.5, 0.5, 0.2175], ["Ga", 0.6667, 0.8333, 0.2175], ["Ga", 0.5, 0.0, 0.2175], ["Ga", 0.6667, 0.3333, 0.2175], ["Ga", 0.8333, 0.6667, 0.2175], ["Ga", 0.8333, 0.1667, 0.2175], ["N", 0.1667, 0.6667, 0.2309], ["N", 0.3333, 1.0, 0.2309], ["N", 0.1667, 0.1667, 0.2309], ["N", 0.3333, 0.5, 0.2309], ["N", 0.5, 0.8333, 0.2309], ["N", 0.5, 0.3333, 0.2309], ["N", 0.6667, 0.6667, 0.2309], ["N", 0.8333, 1.0, 0.2309], ["N", 0.6667, 0.1667, 0.2309], ["N", 0.8333, 0.5, 0.2309], ["N", 0.0, 0.8333, 0.2309], ["N", 1.0, 0.3333, 0.2309], ["H", 0.3333, 1.0, 0.2523], ["H", 0.1667, 0.1667, 0.2523], ["H", 0.3333, 0.5, 0.2523], ["H", 0.5, 0.8333, 0.2523], ["H", 0.6667, 0.6667, 0.2523], ["H", 0.6667, 0.1667, 0.2523], ["H", 0.8333, 0.5, 0.2523], ["H", 0.0, 0.8333, 0.2523], ["H", 1.0, 0.3333, 0.2523], ["Zn", 0.6703, 0.6634, 0.9429], ["Zn", 0.1299, 0.3436, 0.7716], ["O", 0.4557, 0.4901, 0.7822], ["Zn", 0.961, 0.9933, 0.6981], ["Zn", 0.3883, 0.5171, 0.7457], ["Zn", 0.518, 0.5529, 0.8851], ["Zn", 0.9549, 0.461, 0.8869], ["Zn", 0.0135, 0.3337, 0.9462], ["O", 0.676, 0.8335, 0.7856], ["Y", 0.1441, 0.6669, 0.6533], ["Y", 0.4575, 0.8212, 0.7128], ["O", 0.2651, 0.0343, 0.877], ["Zn", 0.1376, 0.6052, 0.8324], ["Y", 0.5143, 0.1479, 0.6531], ["Zn", 0.1717, 0.681, 0.9462], ["O", 0.4785, 0.7136, 0.675], ["O", 0.089, 0.75, 0.8415], ["O", 0.9899, 0.9935, 0.6249], ["O", 0.4441, 0.1875, 0.7705], ["O", 0.9472, 0.0504, 0.8721], ["O", 0.2331, 0.746, 0.6976], ["Zn", 0.8308, 0.4076, 0.652], ["Zn", 0.0274, 0.2084, 0.8453], ["Zn", 0.2312, 0.9208, 0.6947], ["Y", 0.3384, 0.5006, 0.6599], ["O", 0.8544, 0.1924, 0.6272], ["O", 0.1688, 0.9505, 0.7896], ["O", 0.663, 0.8436, 0.6268], ["Zn", 0.3396, 0.4987, 0.9456], ["O", 0.5617, 0.424, 0.9071], ["Zn", 0.7187, 0.838, 0.7458], ["O", 0.8328, 0.6588, 0.6241], ["Zn", 0.5744, 0.5509, 0.7081], ["O", 0.8416, 0.7496, 0.8424], ["Zn", 0.6039, 0.9538, 0.7821], ["O", 0.1578, 0.8349, 0.6261], ["O", 0.3873, 0.5881, 0.9092], ["O", 0.016, 0.5068, 0.9623], ["Zn", 0.8506, 0.5072, 0.9463], ["O", 0.8455, 0.1769, 0.9637], ["Zn", 0.329, 0.9882, 0.9445], ["O", 0.6807, 0.9981, 0.7315], ["O", 0.0411, 0.8723, 0.6773], ["O", 0.2029, 0.3192, 0.867], ["O", 0.0199, 0.8889, 0.904], ["Zn", 0.3073, 0.6807, 0.7792], ["Y", 0.6688, 0.6545, 0.8077], ["O", 0.2914, 0.2183, 0.8233], ["O", 0.606, 0.4093, 0.7258], ["Zn", 0.8571, 0.8424, 0.8781], ["O", 0.7941, 0.4551, 0.8676], ["Y", 0.4929, 0.8188, 0.9292], ["O", 0.4884, 0.5054, 0.6277], ["Zn", 0.2049, 0.4632, 0.8888], ["O", 0.3146, 0.6624, 0.6284], ["Y", 0.1836, 0.1221, 0.6498], ["O", 0.7045, 0.7106, 0.9031], ["O", 0.7998, 0.9745, 0.6776], ["Zn", 0.4865, 0.841, 0.6439], ["O", 0.1941, 0.2295, 0.7559], ["O", 0.6899, 0.4465, 0.7939], ["Zn", 0.6756, 0.1559, 0.9456], ["O", 0.5245, 0.5599, 0.8452], ["O", 0.0074, 0.6392, 0.747], ["Zn", 0.6734, 0.7775, 0.6658], ["Zn", 0.5941, 0.2372, 0.7982], ["O", 0.1527, 0.8367, 0.9628], ["O", 0.6539, 0.8226, 0.9604], ["O", 0.5046, 0.9936, 0.9606], ["Zn", 0.6993, 0.2711, 0.8535], ["O", 0.5144, 0.9762, 0.6805], ["O", 0.3614, 0.1725, 0.6247], ["O", 0.415, 0.8621, 0.7638], ["Y", 0.2976, 0.2136, 0.7178], ["Zn", 0.9926, 0.8404, 0.9426], ["O", 0.5075, 0.5019, 0.9616], ["Zn", 0.5007, 0.3316, 0.9412], ["O", 0.545, 0.6886, 0.7303], ["Zn", 0.339, 0.9868, 0.7647], ["O", 0.8808, 0.3507, 0.7344], ["Zn", 0.132, 0.0892, 0.8833], ["O", 0.3034, 0.8338, 0.9189], ["Y", 0.1451, 0.8014, 0.8855], ["Y", 0.0265, 0.8381, 0.7535], ["Zn", 0.2539, 0.157, 0.7863], ["Zn", 0.3669, 0.1334, 0.8458], ["Zn", 0.7533, 0.5529, 0.8969], ["O", 0.0612, 0.29, 0.8081], ["Zn", 0.0261, 0.338, 0.6438], ["Zn", 0.8847, 0.2921, 0.8113], ["O", 0.5017, 0.9959, 0.6239], ["O", 0.8713, 0.8389, 0.7245], ["Zn", 0.882, 0.5449, 0.7782], ["O", 0.3714, 0.433, 0.7039], ["O", 0.3614, 0.1639, 0.9592], ["O", 0.6994, 0.6252, 0.6768], ["O", 0.146, 0.5881, 0.8741], ["Zn", 0.884, 0.7, 0.694], ["O", 0.9498, 0.4927, 0.8125], ["O", 0.1303, 0.4707, 0.674], ["Zn", 0.0235, 0.8429, 0.8169], ["O", 0.2845, 0.601, 0.8137], ["Zn", 0.8323, 0.0178, 0.6376], ["O", 0.1788, 0.3479, 0.9619], ["O", 0.337, 0.6716, 0.9619], ["O", 0.993, 0.4908, 0.6265], ["O", 0.7223, 0.2574, 0.6795], ["Zn", 0.7518, 0.384, 0.7109], ["Zn", 0.8818, 0.5912, 0.8378], ["O", 0.2279, 0.9845, 0.7324], ["O", 0.9915, 0.3291, 0.907], ["Zn", 0.8223, 0.0011, 0.9453], ["Zn", 0.7719, 0.176, 0.7486], ["O", 0.8559, 0.2371, 0.8532], ["O", 0.9708, 0.985, 0.9612], ["O", 0.9463, 0.6059, 0.9124], ["O", 0.7038, 0.0317, 0.917], ["O", 0.3375, 0.1118, 0.6802], ["O", 0.8328, 0.6662, 0.9616], ["O", 0.5389, 0.155, 0.8347], ["O", 0.1795, 0.3156, 0.629], ["O", 0.9205, 0.5491, 0.6852], ["Zn", 0.5492, 0.3969, 0.7643], ["Y", 0.3246, 0.4277, 0.826], ["Zn", 0.7135, 0.082, 0.6906], ["Zn", 0.852, 0.145, 0.8896], ["O", 0.8805, 0.7276, 0.788], ["Zn", 0.9819, 0.8204, 0.6384], ["Zn", 0.6591, 0.5239, 0.6403], ["O", 0.1208, 0.1664, 0.6906], ["O", 0.6654, 0.3523, 0.6282], ["Y", 0.0715, 0.5286, 0.7173], ["O", 0.7194, 0.1574, 0.7879], ["O", 0.2148, 0.523, 0.7515], ["O", 0.6818, 0.3316, 0.9588]]}, "structure_after_r2scan": {"lattice_angstrom": [[9.567, 5.524, 0.0], [-9.567, 5.524, 0.0], [0.0, 0.0, 47.763]], "sites_fractional": [["Ga", 0.996, 0.5004, 0.5876], ["Ga", 0.1671, 0.8361, 0.5875], ["Ga", 0.9999, 0.0024, 0.5863], ["Ga", 0.1687, 0.3321, 0.5883], ["Ga", 0.3281, 0.6672, 0.5885], ["Ga", 0.337, 0.1676, 0.5879], ["Ga", 0.4966, 0.5015, 0.5876], ["Ga", 0.6628, 0.8312, 0.5881], ["Ga", 0.4991, 0.0001, 0.5863], ["Ga", 0.6647, 0.3364, 0.5889], ["Ga", 0.8316, 0.6673, 0.5861], ["Ga", 0.8342, 0.1727, 0.5881], ["N", 0.1628, 0.6667, 0.5743], ["N", 0.3326, 0.0003, 0.5734], ["N", 0.1686, 0.1674, 0.5742], ["N", 0.3299, 0.5014, 0.5746], ["N", 0.4968, 0.8307, 0.5741], ["N", 0.5005, 0.3364, 0.5741], ["N", 0.6644, 0.6677, 0.5738], ["N", 0.831, 0.0022, 0.5748], ["N", 0.6676, 0.1713, 0.5747], ["N", 0.8307, 0.499, 0.5739], ["N", 0.9994, 0.8356, 0.5737], ["N", 0.003, 0.336, 0.5747], ["Ga", 0.1663, 0.6667, 0.5335], ["Ga", 0.333, 0.0, 0.5331], ["Ga", 0.1675, 0.1672, 0.5333], ["Ga", 0.3328, 0.5003, 0.5336], ["Ga", 0.4994, 0.8325, 0.5334], ["Ga", 0.5005, 0.3338, 0.5335], ["Ga", 0.6661, 0.6669, 0.5332], ["Ga", 0.8326, 0.0002, 0.5335], ["Ga", 0.6671, 0.1679, 0.5335], ["Ga", 0.8328, 0.4993, 0.5332], ["Ga", 0.0003, 0.8336, 0.533], ["Ga", 0.0009, 0.3338, 0.5336], ["N", 0.0, 0.5, 0.5197], ["N", 0.1667, 0.8333, 0.5197], ["N", 0.0, 0.0, 0.5197], ["N", 0.1667, 0.3333, 0.5197], ["N", 0.3333, 0.6667, 0.5197], ["N", 0.3333, 0.1667, 0.5197], ["N", 0.5, 0.5, 0.5197], ["N", 0.6667, 0.8333, 0.5197], ["N", 0.5, 0.0, 0.5197], ["N", 0.6667, 0.3333, 0.5197], ["N", 0.8333, 0.6667, 0.5197], ["N", 0.8333, 0.1667, 0.5197], ["Ga", 0.0, 0.5, 0.4787], ["Ga", 0.1667, 0.8333, 0.4787], ["Ga", 0.0, 0.0, 0.4787], ["Ga", 0.1667, 0.3333, 0.4787], ["Ga", 0.3333, 0.6667, 0.4787], ["Ga", 0.3333, 0.1667, 0.4787], ["Ga", 0.5, 0.5, 0.4787], ["Ga", 0.6667, 0.8333, 0.4787], ["Ga", 0.5, 0.0, 0.4787], ["Ga", 0.6667, 0.3333, 0.4787], ["Ga", 0.8333, 0.6667, 0.4787], ["Ga", 0.8333, 0.1667, 0.4787], ["N", 0.1667, 0.6667, 0.4653], ["N", 0.3333, 1.0, 0.4653], ["N", 0.1667, 0.1667, 0.4653], ["N", 0.3333, 0.5, 0.4653], ["N", 0.5, 0.8333, 0.4653], ["N", 0.5, 0.3333, 0.4653], ["N", 0.6667, 0.6667, 0.4653], ["N", 0.8333, 1.0, 0.4653], ["N", 0.6667, 0.1667, 0.4653], ["N", 0.8333, 0.5, 0.4653], ["N", 0.0, 0.8333, 0.4653], ["N", 1.0, 0.3333, 0.4653], ["Ga", 0.1667, 0.6667, 0.4243], ["Ga", 0.3333, 1.0, 0.4243], ["Ga", 0.1667, 0.1667, 0.4243], ["Ga", 0.3333, 0.5, 0.4243], ["Ga", 0.5, 0.8333, 0.4243], ["Ga", 0.5, 0.3333, 0.4243], ["Ga", 0.6667, 0.6667, 0.4243], ["Ga", 0.8333, 1.0, 0.4243], ["Ga", 0.6667, 0.1667, 0.4243], ["Ga", 0.8333, 0.5, 0.4243], ["Ga", 0.0, 0.8333, 0.4243], ["Ga", 1.0, 0.3333, 0.4243], ["N", 0.0, 0.5, 0.4109], ["N", 0.1667, 0.8333, 0.4109], ["N", 0.0, 0.0, 0.4109], ["N", 0.1667, 0.3333, 0.4109], ["N", 0.3333, 0.6667, 0.4109], ["N", 0.3333, 0.1667, 0.4109], ["N", 0.5, 0.5, 0.4109], ["N", 0.6667, 0.8333, 0.4109], ["N", 0.5, 0.0, 0.4109], ["N", 0.6667, 0.3333, 0.4109], ["N", 0.8333, 0.6667, 0.4109], ["N", 0.8333, 0.1667, 0.4109], ["Ga", 0.0, 0.5, 0.3699], ["Ga", 0.1667, 0.8333, 0.3699], ["Ga", 0.0, 0.0, 0.3699], ["Ga", 0.1667, 0.3333, 0.3699], ["Ga", 0.3333, 0.6667, 0.3699], ["Ga", 0.3333, 0.1667, 0.3699], ["Ga", 0.5, 0.5, 0.3699], ["Ga", 0.6667, 0.8333, 0.3699], ["Ga", 0.5, 0.0, 0.3699], ["Ga", 0.6667, 0.3333, 0.3699], ["Ga", 0.8333, 0.6667, 0.3699], ["Ga", 0.8333, 0.1667, 0.3699], ["N", 0.1667, 0.6667, 0.3565], ["N", 0.3333, 1.0, 0.3565], ["N", 0.1667, 0.1667, 0.3565], ["N", 0.3333, 0.5, 0.3565], ["N", 0.5, 0.8333, 0.3565], ["N", 0.5, 0.3333, 0.3565], ["N", 0.6667, 0.6667, 0.3565], ["N", 0.8333, 1.0, 0.3565], ["N", 0.6667, 0.1667, 0.3565], ["N", 0.8333, 0.5, 0.3565], ["N", 0.0, 0.8333, 0.3565], ["N", 1.0, 0.3333, 0.3565], ["H", 0.3333, 1.0, 0.3352], ["H", 0.1667, 0.1667, 0.3352], ["H", 0.3333, 0.5, 0.3352], ["H", 0.5, 0.8333, 0.3352], ["H", 0.6667, 0.6667, 0.3352], ["H", 0.6667, 0.1667, 0.3352], ["H", 0.8333, 0.5, 0.3352], ["H", 0.0, 0.8333, 0.3352], ["H", 1.0, 0.3333, 0.3352], ["Ga", 0.0052, 0.5019, 0.0014], ["Ga", 0.1648, 0.8354, 0.0016], ["Ga", 0.9979, 0.0007, 0.999], ["Ga", 0.171, 0.3343, 0.9999], ["Ga", 0.3356, 0.6687, 0.0008], ["Ga", 0.3364, 0.1666, 0.9975], ["Ga", 0.5029, 0.5009, 0.0006], ["Ga", 0.6653, 0.8324, 0.9998], ["Ga", 0.5004, 0.9984, 0.9997], ["Ga", 0.6693, 0.3331, 0.9988], ["Ga", 0.835, 0.6687, 0.0007], ["Ga", 0.8368, 0.169, 0.0023], ["N", 0.1693, 0.6698, 0.014], ["N", 0.3353, 0.0015, 0.013], ["N", 0.1693, 0.1654, 0.0121], ["N", 0.3366, 0.5017, 0.0137], ["N", 0.5016, 0.8345, 0.0138], ["N", 0.5026, 0.3328, 0.0124], ["N", 0.6682, 0.668, 0.0136], ["N", 0.8318, 0.9991, 0.0137], ["N", 0.6666, 0.1671, 0.0132], ["N", 0.8348, 0.4998, 0.0129], ["N", 0.9988, 0.8355, 0.014], ["N", 0.0048, 0.3354, 0.0142], ["Ga", 0.1673, 0.6673, 0.0547], ["Ga", 0.334, 0.0009, 0.054], ["Ga", 0.1673, 0.1662, 0.0535], ["Ga", 0.3337, 0.5002, 0.0544], ["Ga", 0.5005, 0.8338, 0.0544], ["Ga", 0.5001, 0.3327, 0.0538], ["Ga", 0.6668, 0.6671, 0.0544], ["Ga", 0.8332, 0.9992, 0.0544], ["Ga", 0.6661, 0.1668, 0.0542], ["Ga", 0.8331, 0.4997, 0.0542], ["Ga", 0.9996, 0.8339, 0.0545], ["Ga", 0.0012, 0.3338, 0.0548], ["N", 0.0, 0.5, 0.0678], ["N", 0.1667, 0.8333, 0.0678], ["N", 0.0, 0.0, 0.0678], ["N", 0.1667, 0.3333, 0.0678], ["N", 0.3333, 0.6667, 0.0678], ["N", 0.3333, 0.1667, 0.0678], ["N", 0.5, 0.5, 0.0678], ["N", 0.6667, 0.8333, 0.0678], ["N", 0.5, 0.0, 0.0678], ["N", 0.6667, 0.3333, 0.0678], ["N", 0.8333, 0.6667, 0.0678], ["N", 0.8333, 0.1667, 0.0678], ["Ga", 0.0, 0.5, 0.1088], ["Ga", 0.1667, 0.8333, 0.1088], ["Ga", 0.0, 0.0, 0.1088], ["Ga", 0.1667, 0.3333, 0.1088], ["Ga", 0.3333, 0.6667, 0.1088], ["Ga", 0.3333, 0.1667, 0.1088], ["Ga", 0.5, 0.5, 0.1088], ["Ga", 0.6667, 0.8333, 0.1088], ["Ga", 0.5, 0.0, 0.1088], ["Ga", 0.6667, 0.3333, 0.1088], ["Ga", 0.8333, 0.6667, 0.1088], ["Ga", 0.8333, 0.1667, 0.1088], ["N", 0.1667, 0.6667, 0.1222], ["N", 0.3333, 1.0, 0.1222], ["N", 0.1667, 0.1667, 0.1222], ["N", 0.3333, 0.5, 0.1222], ["N", 0.5, 0.8333, 0.1222], ["N", 0.5, 0.3333, 0.1222], ["N", 0.6667, 0.6667, 0.1222], ["N", 0.8333, 1.0, 0.1222], ["N", 0.6667, 0.1667, 0.1222], ["N", 0.8333, 0.5, 0.1222], ["N", 0.0, 0.8333, 0.1222], ["N", 1.0, 0.3333, 0.1222], ["Ga", 0.1667, 0.6667, 0.1631], ["Ga", 0.3333, 1.0, 0.1631], ["Ga", 0.1667, 0.1667, 0.1631], ["Ga", 0.3333, 0.5, 0.1631], ["Ga", 0.5, 0.8333, 0.1631], ["Ga", 0.5, 0.3333, 0.1631], ["Ga", 0.6667, 0.6667, 0.1631], ["Ga", 0.8333, 1.0, 0.1631], ["Ga", 0.6667, 0.1667, 0.1631], ["Ga", 0.8333, 0.5, 0.1631], ["Ga", 0.0, 0.8333, 0.1631], ["Ga", 1.0, 0.3333, 0.1631], ["N", 0.0, 0.5, 0.1765], ["N", 0.1667, 0.8333, 0.1765], ["N", 0.0, 0.0, 0.1765], ["N", 0.1667, 0.3333, 0.1765], ["N", 0.3333, 0.6667, 0.1765], ["N", 0.3333, 0.1667, 0.1765], ["N", 0.5, 0.5, 0.1765], ["N", 0.6667, 0.8333, 0.1765], ["N", 0.5, 0.0, 0.1765], ["N", 0.6667, 0.3333, 0.1765], ["N", 0.8333, 0.6667, 0.1765], ["N", 0.8333, 0.1667, 0.1765], ["Ga", 0.0, 0.5, 0.2175], ["Ga", 0.1667, 0.8333, 0.2175], ["Ga", 0.0, 0.0, 0.2175], ["Ga", 0.1667, 0.3333, 0.2175], ["Ga", 0.3333, 0.6667, 0.2175], ["Ga", 0.3333, 0.1667, 0.2175], ["Ga", 0.5, 0.5, 0.2175], ["Ga", 0.6667, 0.8333, 0.2175], ["Ga", 0.5, 0.0, 0.2175], ["Ga", 0.6667, 0.3333, 0.2175], ["Ga", 0.8333, 0.6667, 0.2175], ["Ga", 0.8333, 0.1667, 0.2175], ["N", 0.1667, 0.6667, 0.2309], ["N", 0.3333, 1.0, 0.2309], ["N", 0.1667, 0.1667, 0.2309], ["N", 0.3333, 0.5, 0.2309], ["N", 0.5, 0.8333, 0.2309], ["N", 0.5, 0.3333, 0.2309], ["N", 0.6667, 0.6667, 0.2309], ["N", 0.8333, 1.0, 0.2309], ["N", 0.6667, 0.1667, 0.2309], ["N", 0.8333, 0.5, 0.2309], ["N", 0.0, 0.8333, 0.2309], ["N", 1.0, 0.3333, 0.2309], ["H", 0.3333, 1.0, 0.2523], ["H", 0.1667, 0.1667, 0.2523], ["H", 0.3333, 0.5, 0.2523], ["H", 0.5, 0.8333, 0.2523], ["H", 0.6667, 0.6667, 0.2523], ["H", 0.6667, 0.1667, 0.2523], ["H", 0.8333, 0.5, 0.2523], ["H", 0.0, 0.8333, 0.2523], ["H", 1.0, 0.3333, 0.2523], ["Zn", 0.672, 0.6648, 0.9435], ["Zn", 0.1317, 0.3584, 0.7758], ["O", 0.4889, 0.5028, 0.7881], ["Zn", 0.9483, 0.9723, 0.6999], ["Zn", 0.39, 0.514, 0.756], ["Zn", 0.5207, 0.5576, 0.8869], ["Zn", 0.9524, 0.4568, 0.8847], ["Zn", 0.013, 0.3356, 0.9463], ["O", 0.6779, 0.8288, 0.7842], ["Y", 0.1385, 0.6654, 0.6537], ["Y", 0.4419, 0.8077, 0.713], ["O", 0.2644, 0.0306, 0.8774], ["Zn", 0.138, 0.5923, 0.8322], ["Y", 0.5025, 0.1424, 0.6542], ["Zn", 0.1719, 0.6816, 0.9459], ["O", 0.4745, 0.7112, 0.6753], ["O", 0.0997, 0.7484, 0.8396], ["O", 0.9985, 0.0033, 0.6261], ["O", 0.4405, 0.1777, 0.7716], ["O", 0.9518, 0.0571, 0.8739], ["O", 0.2212, 0.7379, 0.6981], ["Zn", 0.8225, 0.3992, 0.6533], ["Zn", 0.0331, 0.2147, 0.8462], ["Zn", 0.2139, 0.9122, 0.6964], ["Y", 0.3383, 0.5061, 0.656], ["O", 0.8538, 0.1894, 0.6273], ["O", 0.1526, 0.9633, 0.7899], ["O", 0.6615, 0.8454, 0.627], ["Zn", 0.3404, 0.5011, 0.9462], ["O", 0.5669, 0.4253, 0.9067], ["Zn", 0.7004, 0.8147, 0.7442], ["O", 0.8279, 0.665, 0.6244], ["Zn", 0.5425, 0.5286, 0.7064], ["O", 0.8583, 0.7685, 0.8439], ["Zn", 0.5893, 0.9351, 0.7794], ["O", 0.1508, 0.827, 0.6259], ["O", 0.3888, 0.5919, 0.91], ["O", 0.0168, 0.5086, 0.9623], ["Zn", 0.8517, 0.5071, 0.9456], ["O", 0.8456, 0.1771, 0.9637], ["Zn", 0.3278, 0.9878, 0.944], ["O", 0.6677, 0.9838, 0.7321], ["O", 0.0258, 0.856, 0.6784], ["O", 0.2081, 0.3284, 0.8665], ["O", 0.022, 0.8855, 0.9045], ["Zn", 0.2581, 0.6702, 0.7756], ["Y", 0.681, 0.6718, 0.8106], ["O", 0.306, 0.228, 0.8245], ["O", 0.578, 0.3918, 0.7262], ["Zn", 0.8596, 0.8483, 0.8798], ["O", 0.7999, 0.4694, 0.8648], ["Y", 0.4926, 0.8206, 0.9291], ["O", 0.4913, 0.5109, 0.6257], ["Zn", 0.2043, 0.4639, 0.8902], ["O", 0.3112, 0.669, 0.6276], ["Y", 0.1858, 0.1438, 0.6531], ["O", 0.7074, 0.713, 0.9041], ["O", 0.7929, 0.9655, 0.6784], ["Zn", 0.4845, 0.8439, 0.6446], ["O", 0.2495, 0.29, 0.7586], ["O", 0.6988, 0.4176, 0.7925], ["Zn", 0.6756, 0.156, 0.9455], ["O", 0.5337, 0.5792, 0.8474], ["O", 0.0399, 0.6413, 0.7523], ["Zn", 0.6674, 0.7699, 0.6653], ["Zn", 0.5877, 0.2147, 0.7989], ["O", 0.1536, 0.8372, 0.9629], ["O", 0.6536, 0.8231, 0.9605], ["O", 0.5037, 0.9944, 0.9605], ["Zn", 0.7024, 0.2826, 0.8528], ["O", 0.5027, 0.9676, 0.6811], ["O", 0.3503, 0.1678, 0.6258], ["O", 0.3972, 0.8533, 0.7636], ["Y", 0.297, 0.213, 0.7187], ["Zn", 0.9929, 0.8396, 0.9429], ["O", 0.5081, 0.5019, 0.9616], ["Zn", 0.503, 0.3335, 0.9409], ["O", 0.5191, 0.6611, 0.7309], ["Zn", 0.3265, 0.9822, 0.7644], ["O", 0.8621, 0.3504, 0.7371], ["Zn", 0.1303, 0.0823, 0.8845], ["O", 0.3023, 0.8326, 0.9184], ["Y", 0.1436, 0.7954, 0.8845], ["Y", 0.0136, 0.8208, 0.7565], ["Zn", 0.2604, 0.1682, 0.7871], ["Zn", 0.371, 0.1351, 0.8471], ["Zn", 0.7583, 0.5576, 0.8958], ["O", 0.0364, 0.2483, 0.8065], ["Zn", 0.0214, 0.3385, 0.6439], ["Zn", 0.8724, 0.2704, 0.8114], ["O", 0.5011, 0.9993, 0.6241], ["O", 0.8576, 0.813, 0.7262], ["Zn", 0.8858, 0.5163, 0.7772], ["O", 0.364, 0.3941, 0.6906], ["O", 0.3626, 0.165, 0.9588], ["O", 0.6853, 0.6142, 0.6773], ["O", 0.1477, 0.5867, 0.8735], ["Zn", 0.8675, 0.6855, 0.6944], ["O", 0.9552, 0.4746, 0.8125], ["O", 0.1254, 0.4688, 0.6738], ["Zn", 0.0304, 0.8559, 0.8195], ["O", 0.2615, 0.5689, 0.8077], ["Zn", 0.833, 0.0161, 0.6389], ["O", 0.1786, 0.3475, 0.9616], ["O", 0.3367, 0.6733, 0.962], ["O", 0.9845, 0.489, 0.6269], ["O", 0.7126, 0.248, 0.6807], ["Zn", 0.7299, 0.372, 0.7118], ["Zn", 0.8929, 0.5951, 0.8332], ["O", 0.2065, 0.9774, 0.7339], ["O", 0.9937, 0.333, 0.9071], ["Zn", 0.821, 0.0015, 0.9454], ["Zn", 0.7626, 0.1667, 0.7486], ["O", 0.8581, 0.2439, 0.8547], ["O", 0.9701, 0.9847, 0.9609], ["O", 0.9463, 0.601, 0.9116], ["O", 0.7024, 0.0324, 0.917], ["O", 0.3256, 0.1012, 0.6813], ["O", 0.8338, 0.6653, 0.9616], ["O", 0.5407, 0.1476, 0.837], ["O", 0.1763, 0.3206, 0.628], ["O", 0.905, 0.5352, 0.6873], ["Zn", 0.5555, 0.3921, 0.7664], ["Y", 0.3415, 0.4355, 0.8276], ["Zn", 0.7018, 0.0699, 0.6909], ["Zn", 0.8515, 0.1478, 0.8901], ["O", 0.882, 0.7009, 0.7925], ["Zn", 0.9826, 0.8257, 0.6388], ["Zn", 0.6559, 0.5209, 0.6405], ["O", 0.1038, 0.1489, 0.6956], ["O", 0.6599, 0.3484, 0.6287], ["Y", 0.0613, 0.5162, 0.7171], ["O", 0.7094, 0.1354, 0.7879], ["O", 0.2117, 0.5147, 0.7492], ["O", 0.6829, 0.3321, 0.9585]]}, "definitions": "The barrier for holes is the channel's valence edge less the insulator's, and that for electrons is the insulator's conduction edge less the channel's. By our own rule, the glass's valence edge passes over one filled level for every 20 anions, which in oxides usually puts it 0.2 to 0.7 eV under the highest, and with nitrogen can put it further. Its conduction edge passes over up to as many empty levels that are spread over fewer than ten atoms.", "run_times": ["r²SCAN and HSE06 on the channel's crystal (4 atoms): 11 s on 16 vCPUs (Intel Xeon).", "melt, quench and vibrations of the glass with PET-MAD, 6 runs (126 atoms): 2,283 to 2,630 s each on 4 vCPUs (AMD EPYC).", "r²SCAN relaxation of the glass in the DFT code, 6 runs (126 atoms): 142 to 496 s each on 16 vCPUs (Intel Xeon).", "levels of the glass in the DFT code, once with HSE06 and twice with dielectric-dependent PBE0, 6 runs (126 atoms): 652 to 1,145 s each on 16 vCPUs (Intel Xeon).", "melt and quench of the insulator on the channel with PET-MAD, 10 runs (303 atoms): 1,214 to 1,772 s each on 16 vCPUs (AMD EPYC).", "r²SCAN relaxation of the stack in the DFT code, 10 runs (393 atoms): 318 to 1,704 s each on 16 vCPUs (Intel Xeon)."]}